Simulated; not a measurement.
{"material": "YPt₃ on InGaAs₂(001)", "family": "metallic compounds on III–V and II–VI semiconductors", "design": {"semiconductor": "InGaAs2", "face": "(001)", "contact": "YPt3"}, "name": "YPt₃ on InGaAs₂(001)", "semiconductor": "InGaAs2", "semiconductor_face": "(001)", "contact": "YPt3", "contact_structure": "relaxed from COD 1537937", "contact_space_group": "Pm-3m", "spin": "none, so any magnetic order is left out", "terminating_element": null, "segregated_element": null, "method": "Periodic cells of alternating semiconductor and contact, each with two interfaces and its own orientation of the contact, which takes the strain. The learned potential PET-MAD chose each cell's endings and arrangement. Our DFT code then relaxed all but the semiconductor's middle in r²SCAN (with that build's own PAW datasets, at 570 eV). That build's own runs of the bulk crystals set its energies and levels against tables of the crystals' lattices, energies of formation and HSE06 band edges. Those tables and the comparison with measurements were made beforehand, with older builds of our DFT code. A barrier joins r²SCAN's Fermi level to the bulk's HSE06 band edges through the electrostatic potential in that middle, with spin–orbit coupling in the valence edge. It and the interface energy are means of the cell's two interfaces. The interface energy is against the bulk semiconductor and the strained contact, whose strain energy is the learned potential's, at the chemical potentials given, which are in the middle of any range that is left free, and against the pure element for any added atoms. That with no reservoir has each cell at the potentials that favour it least, of those that the two crystals allow with the difference between the two mixed elements held as given. A relaxation has settled once its forces are under 0.12 eV/Å and the next step promises under 0.03 eV, or once they are under 0.35 eV/Å and two steps have gained under 0.03 eV.", "check_against_measurements": {"summary": "This method failed its comparison with measurements on such contacts. Against 47 published barriers of cleanly laid contacts on III–V crystals, nearly all pure metals and two on an antimony-covered face, it was 0.30 eV off (root mean square), and 0.19 eV too low on average. The difference between two contacts on one crystal was 0.22 eV off, which is worse than the 0.17 eV of predicting none, though the difference between two semiconductors under one metal did beat that. These compounds, the ordered alloys and interface energies are unchecked. So these values are this method's, and aren't known to be a real contact's.", "properties": {}}, "notes": ["arsenic's chemical potential is against its layers as r²SCAN relaxed them, which lie much further apart than in grey arsenic", "every interface is clean and at 0 K; the search lets the outer 3 to 4 Å of each crystal mix, which for a reactive metal can take up most or all of the contact, as that may be only 11 Å thick", "the search is short and can miss the lowest arrangement, and the barriers have no image lowering or band bending", "the k-mesh is shifted to leave out the zone's centre, so states at a band's very edge aren't sampled; a negative barrier means that the Fermi level lies in the band, and its size is rough", "VASP supplied the band edges' small steps from the k-mesh to the true extrema, and the spin–orbit shift", "the two mixed elements' chemical potentials differ as the energies of formation of InAs and GaAs do, or as nearly as the contact allows", "InGaAs₂ is an ordered crystal, which stands for the alloy with equal parts"], "caution": "Some of these results are doubtful; see the notes after them.", "electron_barrier_eV": -0.05, "hole_barrier_eV": 0.57, "hse06_band_gap_eV": 0.52, "interface_energy_J_per_m2": null, "interface_energy_with_no_reservoir_J_per_m2": null, "values_are": "means over the cells", "cells_without_a_result": 0, "barrier_standard_error_eV": 0.12, "barrier_standard_error_is": "from these cells' scatter", "chemical_potentials_against_the_elements_eV": {"In": -0.36, "Ga": -0.49, "As": -0.36, "Y": -2.14, "Pt": -0.71}, "cells": [{"contact_face": "(100)", "contact_strains_percent": [1.4, 1.4], "area_angstrom2": 86.3, "formula": "As46Ga20In20Pt49Y21", "electron_barrier_eV": -0.1, "hole_barrier_eV": 0.61, "interface_energy_J_per_m2": null, "k_mesh": [4, 4, 1], "largest_force_eV_per_angstrom": 0.046, "relaxation_settled": true, "thickest_mixed_layer_angstrom": 0.8, "contact_atoms": 70, "contact_atoms_over_3.6_angstrom_from_the_semiconductors": 45, "structure_from_the_learned_potential": {"lattice_angstrom": [[4.154, 8.308, 0.0], [-8.308, 4.154, 0.0], [-1.024, 4.652, 40.476]], "species": ["Pt", "Pt", "Pt", "Pt", "Pt", "Pt", "Pt", "Pt", "Pt", "Pt", "As", "Pt", "Pt", "Pt", "Pt", "Y", "Y", "Y", "Y", "Y", "As", "As", "As", "As", "As", "In", "In", "In", "In", "In", "As", "As", "As", "As", "As", "Ga", "Ga", "Ga", "Ga", "Ga", "As", "As", "As", "As", "As", "In", "In", "In", "In", "In", "As", "As", "As", "As", "As", "Ga", "Ga", "Ga", "Ga", "Ga", "As", "As", "As", "As", "As", "In", "In", "In", "In", "In", "As", "As", "As", "As", "As", "Ga", "Ga", "Ga", "Ga", "Ga", "As", "As", "As", "As", "As", "In", "In", "In", "In", "In", "As", "As", "As", "As", "As", "Ga", "Ga", "Ga", "Ga", "As", "Y", "As", "As", "Ga", "As", "As", "Y", "Y", "Y", "Y", "Pt", "Pt", "Pt", "Pt", "Pt", "Y", "Pt", "Pt", "Pt", "Pt", "Pt", "Pt", "Pt", "Pt", "Pt", "Pt", "Y", "Pt", "Y", "Pt", "Y", "Pt", "Y", "Pt", "Y", "Pt", "Pt", "Pt", "Pt", "Pt", "Pt", "Pt", "Pt", "Pt", "Pt", "Pt", "Y", "Pt", "Y", "Pt", "Y", "Pt", "Y", "Pt", "Y", "Pt"], "cartesian_positions_angstrom": [[0.286, 5.893, -16.081], [3.616, 8.361, -16.089], [0.72, 8.769, -16.09], [-3.008, 3.406, -16.082], [-0.116, 2.931, -16.066], [-5.973, 3.814, -16.064], [-2.648, 6.318, -16.032], [-5.133, 9.613, -16.016], [-5.52, 6.722, -15.997], [-2.289, 9.151, -15.996], [-0.547, 10.43, -14.736], [-1.349, 4.652, -14.22], [1.976, 7.145, -14.184], [-7.227, 5.44, -14.154], [-3.905, 7.953, -14.033], [1.43, 4.226, -13.97], [-0.916, 7.436, -13.893], [-1.678, 1.742, -13.878], [-4.274, 5.075, -13.85], [-3.574, 10.87, -13.845], [-6.405, 4.444, -12.001], [-2.188, 4.172, -11.993], [1.344, 8.03, -11.968], [-2.751, 8.323, -11.737], [-5.201, 8.253, -11.668], [-2.074, 1.962, -10.442], [-2.186, 10.607, -10.342], [2.207, 6.257, -10.239], [-2.07, 6.123, -10.205], [-6.129, 6.233, -10.13], [-4.17, 2.094, -8.81], [-0.039, 2.104, -8.72], [0.053, 6.198, -8.691], [-4.113, 10.456, -8.57], [-4.09, 6.186, -8.536], [-4.146, 4.094, -7.267], [-4.133, 8.319, -7.247], [-0.006, 0.074, -7.257], [-0.03, 4.151, -7.296], [-0.005, 8.321, -7.368], [-6.228, 4.153, -5.919], [2.064, 4.151, -5.936], [2.051, 8.327, -5.944], [-2.079, 4.137, -5.914], [-2.041, 8.314, -5.934], [-2.077, 10.385, -4.323], [-6.231, 6.231, -4.323], [2.077, 6.231, -4.323], [-2.077, 2.077, -4.323], [-2.077, 6.231, -4.323], [-4.154, 2.077, -2.726], [-4.154, 6.231, -2.726], [-4.154, 10.385, -2.726], [-0.0, 2.077, -2.726], [-0.0, 6.231, -2.726], [-4.154, 4.154, -1.363], [-4.154, 8.308, -1.363], [0.0, 0.0, -1.363], [-0.0, 4.154, -1.363], [-0.0, 8.308, -1.363], [-6.231, 4.154, 0.0], [2.077, 4.154, 0.0], [2.077, 8.308, 0.0], [-2.077, 4.154, 0.0], [-2.077, 8.308, 0.0], [-2.077, 10.385, 1.597], [-6.231, 6.231, 1.597], [2.077, 6.231, 1.597], [-2.077, 2.077, 1.597], [-2.077, 6.231, 1.597], [-4.154, 2.077, 3.195], [-4.154, 6.231, 3.195], [-4.154, 10.385, 3.195], [-0.0, 2.077, 3.195], [-0.0, 6.231, 3.195], [-4.154, 4.154, 4.557], [-4.154, 8.308, 4.557], [0.0, 0.0, 4.557], [-0.0, 4.154, 4.557], [-0.0, 8.308, 4.557], [-6.251, 4.131, 5.923], [2.049, 4.205, 5.938], [2.054, 8.2, 5.948], [-2.047, 4.228, 5.909], [-2.035, 8.295, 5.946], [-2.141, 2.079, 7.326], [-6.298, 6.247, 7.452], [-2.166, 10.371, 7.537], [-1.82, 6.251, 7.602], [2.022, 6.177, 7.706], [-4.069, 6.452, 8.863], [-4.145, 2.13, 8.954], [-0.138, 1.905, 8.968], [-4.19, 10.239, 9.262], [0.055, 5.918, 9.56], [-4.116, 4.377, 9.985], [4.073, 8.246, 10.4], [-4.145, 8.119, 10.637], [-0.167, 3.687, 10.62], [-6.163, 4.518, 11.384], [-0.023, 10.311, 11.697], [-2.371, 4.256, 11.969], [-6.18, 7.001, 11.972], [0.066, 6.733, 12.009], [-2.104, 8.435, 12.06], [2.332, 8.345, 12.174], [-0.352, 3.039, 14.011], [-2.789, 6.362, 14.02], [-5.315, 9.764, 14.056], [-6.188, 3.957, 14.187], [-3.29, 3.369, 14.214], [0.104, 5.903, 14.328], [-2.356, 9.344, 14.333], [-5.727, 6.872, 14.336], [3.403, 8.468, 14.407], [0.528, 8.723, 14.448], [-1.59, 4.699, 16.203], [-4.455, 5.168, 16.192], [-4.052, 8.05, 16.206], [-3.655, 10.922, 16.236], [1.317, 4.294, 16.25], [-0.732, 10.585, 16.242], [-7.42, 5.587, 16.245], [-1.976, 1.872, 16.273], [-1.217, 7.55, 16.304], [1.78, 7.109, 16.334], [0.499, 8.874, 18.294], [0.086, 5.955, 18.337], [-6.143, 3.898, 18.281], [-2.396, 9.294, 18.301], [-0.332, 3.068, 18.315], [3.411, 8.45, 18.312], [-2.841, 6.366, 18.31], [-3.246, 3.479, 18.302], [-5.292, 9.664, 18.323], [-5.736, 6.786, 18.298], [1.752, 7.212, 20.329], [-1.154, 7.632, 20.327], [-0.744, 10.53, 20.33], [-3.643, 10.947, 20.321], [-7.398, 5.54, 20.324], [-1.997, 1.801, 20.329], [-1.576, 4.712, 20.33], [-4.49, 5.122, 20.33], [-4.06, 8.036, 20.343], [1.336, 4.295, 20.344], [0.512, 8.859, 22.366], [0.11, 5.951, 22.353], [-6.163, 3.876, 22.35], [-2.402, 9.278, 22.36], [-0.343, 3.038, 22.351], [3.406, 8.459, 22.367], [-2.801, 6.37, 22.333], [-3.246, 3.467, 22.343], [-5.308, 9.721, 22.354], [-5.736, 6.786, 22.319]]}, "structure_relaxed_in_r2scan": {"lattice_angstrom": [[4.154, 8.308, 0.0], [-8.308, 4.154, 0.0], [-1.022, 4.655, 40.417]], "species": ["Pt", "Pt", "Pt", "Pt", "Pt", "Pt", "Pt", "Pt", "Pt", "Pt", "As", "Pt", "Pt", "Pt", "Pt", "Y", "Y", "Y", "Y", "Y", "As", "As", "As", "As", "As", "In", "In", "In", "In", "In", "As", "As", "As", "As", "As", "Ga", "Ga", "Ga", "Ga", "Ga", "As", "As", "As", "As", "As", "In", "In", "In", "In", "In", "As", "As", "As", "As", "As", "Ga", "Ga", "Ga", "Ga", "Ga", "As", "As", "As", "As", "As", "In", "In", "In", "In", "In", "As", "As", "As", "As", "As", "Ga", "Ga", "Ga", "Ga", "Ga", "As", "As", "As", "As", "As", "In", "In", "In", "In", "In", "As", "As", "As", "As", "As", "Ga", "Ga", "Ga", "Ga", "As", "Y", "As", "As", "Ga", "As", "As", "Y", "Y", "Y", "Y", "Pt", "Pt", "Pt", "Pt", "Pt", "Y", "Pt", "Pt", "Pt", "Pt", "Pt", "Pt", "Pt", "Pt", "Pt", "Pt", "Y", "Pt", "Y", "Pt", "Y", "Pt", "Y", "Pt", "Y", "Pt", "Pt", "Pt", "Pt", "Pt", "Pt", "Pt", "Pt", "Pt", "Pt", "Pt", "Y", "Pt", "Y", "Pt", "Y", "Pt", "Y", "Pt", "Y", "Pt"], "cartesian_positions_angstrom": [[0.273, 5.899, -16.053], [3.625, 8.365, -16.05], [0.713, 8.783, -16.088], [-3.012, 3.406, -16.071], [-0.119, 2.927, -16.04], [-5.961, 3.812, -16.063], [-2.649, 6.314, -16.008], [-5.113, 9.619, -15.993], [-5.492, 6.718, -15.96], [-2.28, 9.168, -16.017], [-0.548, 10.436, -14.698], [-1.35, 4.665, -14.185], [1.976, 7.143, -14.162], [-7.229, 5.462, -14.126], [-3.88, 7.925, -13.995], [1.43, 4.241, -13.999], [-0.899, 7.475, -13.945], [-1.705, 1.746, -13.914], [-4.276, 5.025, -13.879], [-3.542, 10.878, -13.904], [-6.411, 4.461, -11.99], [-2.193, 4.189, -11.972], [1.309, 8.021, -11.96], [-2.811, 8.301, -11.714], [-5.248, 8.265, -11.646], [-2.069, 1.949, -10.48], [-2.181, 10.598, -10.374], [2.192, 6.278, -10.231], [-2.064, 6.129, -10.21], [-6.142, 6.231, -10.121], [-4.16, 2.086, -8.818], [-0.051, 2.106, -8.709], [0.049, 6.199, -8.667], [-4.105, 10.457, -8.571], [-4.088, 6.184, -8.529], [-4.146, 4.078, -7.279], [-4.133, 8.322, -7.255], [0.0, 0.075, -7.264], [-0.036, 4.147, -7.293], [-0.007, 8.328, -7.37], [-6.225, 4.154, -5.913], [2.064, 4.152, -5.932], [2.052, 8.327, -5.939], [-2.084, 4.138, -5.905], [-2.044, 8.313, -5.927], [-2.077, 10.385, -4.323], [-6.231, 6.231, -4.323], [2.077, 6.231, -4.323], [-2.077, 2.077, -4.323], [-2.077, 6.231, -4.323], [-4.154, 2.077, -2.726], [-4.154, 6.231, -2.726], [-4.154, 10.385, -2.726], [0.0, 2.077, -2.726], [0.0, 6.231, -2.726], [-4.154, 4.154, -1.363], [-4.154, 8.308, -1.363], [0.0, 0.0, -1.363], [0.0, 4.154, -1.363], [0.0, 8.308, -1.363], [-6.231, 4.154, 0.0], [2.077, 4.154, 0.0], [2.077, 8.308, 0.0], [-2.077, 4.154, 0.0], [-2.077, 8.308, 0.0], [-2.077, 10.385, 1.597], [-6.231, 6.231, 1.597], [2.077, 6.231, 1.597], [-2.077, 2.077, 1.597], [-2.077, 6.231, 1.597], [-4.154, 2.077, 3.195], [-4.154, 6.231, 3.195], [-4.154, 10.385, 3.195], [0.0, 2.077, 3.195], [0.0, 6.231, 3.195], [-4.154, 4.154, 4.557], [-4.154, 8.308, 4.557], [0.0, 0.0, 4.557], [0.0, 4.154, 4.557], [0.0, 8.308, 4.557], [-6.251, 4.133, 5.916], [2.049, 4.209, 5.929], [2.052, 8.206, 5.944], [-2.05, 4.23, 5.896], [-2.039, 8.287, 5.938], [-2.135, 2.089, 7.344], [-6.293, 6.25, 7.457], [-2.17, 10.367, 7.537], [-1.812, 6.239, 7.616], [2.002, 6.178, 7.72], [-4.069, 6.442, 8.861], [-4.155, 2.11, 8.944], [-0.123, 1.916, 8.973], [-4.195, 10.225, 9.245], [0.045, 5.928, 9.575], [-4.122, 4.359, 9.976], [4.087, 8.234, 10.386], [-4.166, 8.106, 10.649], [-0.163, 3.677, 10.662], [-6.165, 4.519, 11.372], [0.022, 10.294, 11.708], [-2.38, 4.268, 11.973], [-6.179, 6.995, 11.987], [0.002, 6.73, 12.038], [-2.122, 8.485, 12.026], [2.351, 8.319, 12.173], [-0.341, 3.048, 14.062], [-2.777, 6.368, 14.06], [-5.297, 9.746, 14.107], [-6.174, 3.945, 14.189], [-3.285, 3.38, 14.208], [0.115, 5.915, 14.34], [-2.346, 9.336, 14.3], [-5.714, 6.863, 14.326], [3.413, 8.469, 14.386], [0.534, 8.752, 14.487], [-1.587, 4.703, 16.204], [-4.455, 5.163, 16.18], [-4.055, 8.05, 16.198], [-3.64, 10.92, 16.219], [1.318, 4.29, 16.236], [-0.727, 10.593, 16.234], [-7.414, 5.571, 16.231], [-1.959, 1.873, 16.276], [-1.224, 7.571, 16.303], [1.8, 7.122, 16.331], [0.504, 8.884, 18.294], [0.084, 5.962, 18.3], [-6.134, 3.899, 18.268], [-2.388, 9.296, 18.279], [-0.325, 3.066, 18.303], [3.417, 8.445, 18.287], [-2.842, 6.369, 18.297], [-3.237, 3.481, 18.288], [-5.286, 9.664, 18.309], [-5.735, 6.79, 18.274], [1.757, 7.214, 20.311], [-1.145, 7.628, 20.314], [-0.735, 10.532, 20.321], [-3.639, 10.946, 20.299], [-7.398, 5.543, 20.301], [-1.996, 1.808, 20.318], [-1.571, 4.717, 20.312], [-4.481, 5.125, 20.313], [-4.053, 8.036, 20.32], [1.335, 4.302, 20.32], [0.521, 8.861, 22.348], [0.13, 5.954, 22.353], [-6.165, 3.875, 22.311], [-2.401, 9.28, 22.358], [-0.343, 3.048, 22.314], [3.417, 8.466, 22.346], [-2.789, 6.376, 22.302], [-3.249, 3.475, 22.354], [-5.297, 9.728, 22.315], [-5.73, 6.788, 22.287]]}}, {"contact_face": "(100)", "contact_strains_percent": [1.4, 1.4], "area_angstrom2": 69.0, "formula": "As28Ga16In13Pt41Y16", "electron_barrier_eV": -0.23, "hole_barrier_eV": 0.75, "interface_energy_J_per_m2": null, "rough_electron_barriers_at_the_semiconductors_upper_and_lower_faces_from_the_field_in_its_middle_eV": [-0.32, -0.13], "depth_of_the_deepest_atom_whose_bonding_differs_from_the_bulks_angstrom": 4.3, "k_mesh": [4, 4, 1], "largest_force_eV_per_angstrom": 0.101, "relaxation_settled": true, "thickest_mixed_layer_angstrom": 0.0, "contact_atoms": 57, "contact_atoms_over_3.6_angstrom_from_the_semiconductors": 40, "structure_from_the_learned_potential": {"lattice_angstrom": [[8.308, -0.0, 0.0], [-0.0, 8.308, 0.0], [-1.334, -2.106, 35.974]], "species": ["Pt", "Pt", "Pt", "Pt", "Pt", "Pt", "Pt", "Pt", "Pt", "Pt", "Pt", "Pt", "Y", "Y", "Y", "Y", "As", "As", "As", "As", "In", "Ga", "Ga", "Ga", "Ga", "Pt", "As", "As", "As", "As", "In", "In", "In", "In", "As", "As", "As", "As", "Ga", "Ga", "Ga", "Ga", "As", "As", "As", "As", "In", "In", "In", "In", "As", "As", "As", "As", "Ga", "Ga", "Ga", "Ga", "As", "As", "As", "As", "In", "In", "In", "In", "As", "As", "As", "As", "Ga", "Ga", "Ga", "Ga", "Y", "Y", "Y", "Y", "Pt", "Pt", "Pt", "Pt", "Pt", "Pt", "Pt", "Pt", "Pt", "Pt", "Pt", "Pt", "Pt", "Pt", "Pt", "Pt", "Y", "Y", "Y", "Y", "Pt", "Pt", "Pt", "Pt", "Pt", "Pt", "Pt", "Pt", "Pt", "Pt", "Pt", "Pt", "Y", "Y", "Y", "Y"], "cartesian_positions_angstrom": [[9.083, 8.342, -13.011], [7.002, 2.081, -13.051], [2.793, 2.082, -12.983], [9.084, 4.13, -13.011], [7.002, 6.236, -13.043], [4.92, 8.315, -13.044], [4.921, 4.156, -13.045], [2.868, 6.239, -12.992], [9.164, 2.085, -10.989], [9.064, 6.237, -11.164], [4.882, 2.08, -11.152], [5.005, 6.236, -11.118], [2.895, 8.239, -10.918], [2.898, 4.233, -10.923], [7.005, 4.06, -10.972], [7.008, 8.404, -10.969], [4.609, 2.086, -8.744], [9.524, 6.238, -8.803], [7.76, 2.074, -8.774], [4.609, 6.241, -8.7], [1.998, 2.097, -8.396], [-0.218, -0.214, -7.489], [8.079, 4.374, -7.495], [4.202, -0.056, -7.271], [4.2, 4.233, -7.271], [7.04, 6.228, -9.066], [6.227, 8.303, -5.882], [6.224, 4.159, -5.882], [2.002, 0.038, -6.038], [1.998, 4.111, -6.045], [6.231, 6.231, -4.323], [6.231, 2.077, -4.323], [2.077, 6.231, -4.323], [2.077, 2.077, -4.323], [-0.0, 6.231, -2.726], [8.308, 2.077, -2.726], [4.154, 6.231, -2.726], [4.154, 2.077, -2.726], [0.0, 0.0, -1.363], [8.308, 4.154, -1.363], [4.154, -0.0, -1.363], [4.154, 4.154, -1.363], [6.231, 8.308, 0.0], [6.231, 4.154, 0.0], [2.077, -0.0, 0.0], [2.077, 4.154, 0.0], [6.231, 6.231, 1.597], [6.231, 2.077, 1.597], [2.077, 6.231, 1.597], [2.077, 2.077, 1.597], [-0.0, 6.231, 3.195], [8.308, 2.077, 3.195], [4.154, 6.231, 3.195], [4.154, 2.077, 3.195], [0.0, 0.0, 4.557], [8.308, 4.154, 4.557], [4.154, -0.0, 4.557], [4.154, 4.154, 4.557], [6.231, 8.303, 5.942], [6.231, 4.149, 5.942], [2.076, -0.005, 5.942], [2.076, 4.149, 5.942], [6.23, 6.226, 7.526], [2.077, 2.072, 7.525], [6.231, 2.072, 7.526], [2.077, 6.226, 7.525], [4.159, 6.214, 9.19], [4.159, 2.059, 9.19], [0.005, 2.06, 9.189], [0.005, 6.214, 9.189], [3.855, 4.137, 10.579], [8.01, 8.292, 10.579], [8.01, 4.138, 10.579], [3.855, 8.292, 10.579], [5.659, 6.209, 12.65], [1.505, 2.055, 12.65], [5.659, 2.055, 12.65], [1.505, 6.209, 12.65], [7.733, 8.287, 12.912], [3.579, 4.133, 12.912], [7.733, 4.133, 12.912], [3.579, 8.287, 12.912], [5.665, 8.287, 14.789], [1.511, 4.133, 14.789], [1.511, 8.287, 14.79], [5.665, 4.133, 14.789], [7.738, 6.211, 14.794], [3.584, 2.056, 14.793], [3.584, 6.21, 14.793], [7.738, 2.056, 14.794], [3.586, 4.133, 16.858], [3.587, 8.287, 16.857], [7.741, 4.133, 16.857], [7.742, 8.287, 16.858], [1.509, 2.055, 16.845], [1.509, 6.207, 16.845], [5.661, 2.054, 16.844], [5.661, 6.208, 16.844], [1.505, 4.132, 18.877], [1.506, 8.287, 18.874], [5.66, 4.132, 18.871], [5.659, 8.286, 18.869], [3.582, 2.054, 18.877], [3.582, 6.208, 18.876], [7.74, 2.058, 18.872], [7.739, 6.204, 18.872], [3.573, 4.131, 20.891], [3.567, 8.285, 20.889], [7.745, 4.131, 20.908], [7.73, 8.285, 20.886], [1.499, 2.047, 20.902], [1.5, 6.213, 20.901], [5.667, 2.058, 20.892], [5.666, 6.202, 20.892]]}, "structure_relaxed_in_r2scan": {"lattice_angstrom": [[8.308, 0.0, 0.0], [0.0, 8.308, 0.0], [-1.341, -2.102, 35.951]], "species": ["Pt", "Pt", "Pt", "Pt", "Pt", "Pt", "Pt", "Pt", "Pt", "Pt", "Pt", "Pt", "Y", "Y", "Y", "Y", "As", "As", "As", "As", "In", "Ga", "Ga", "Ga", "Ga", "Pt", "As", "As", "As", "As", "In", "In", "In", "In", "As", "As", "As", "As", "Ga", "Ga", "Ga", "Ga", "As", "As", "As", "As", "In", "In", "In", "In", "As", "As", "As", "As", "Ga", "Ga", "Ga", "Ga", "As", "As", "As", "As", "In", "In", "In", "In", "As", "As", "As", "As", "Ga", "Ga", "Ga", "Ga", "Y", "Y", "Y", "Y", "Pt", "Pt", "Pt", "Pt", "Pt", "Pt", "Pt", "Pt", "Pt", "Pt", "Pt", "Pt", "Pt", "Pt", "Pt", "Pt", "Y", "Y", "Y", "Y", "Pt", "Pt", "Pt", "Pt", "Pt", "Pt", "Pt", "Pt", "Pt", "Pt", "Pt", "Pt", "Y", "Y", "Y", "Y"], "cartesian_positions_angstrom": [[9.085, 8.352, -13.03], [6.999, 2.082, -13.051], [2.819, 2.082, -13.006], [9.084, 4.119, -13.03], [6.982, 6.236, -13.059], [4.932, 8.319, -13.041], [4.932, 4.153, -13.041], [2.896, 6.236, -13.028], [9.175, 2.081, -11.018], [9.082, 6.237, -11.232], [4.914, 2.082, -11.135], [5.027, 6.236, -11.095], [2.901, 8.259, -10.99], [2.899, 4.214, -10.99], [7.027, 4.086, -11.005], [7.025, 8.384, -11.006], [4.628, 2.082, -8.75], [9.553, 6.23, -8.905], [7.768, 2.079, -8.782], [4.63, 6.236, -8.704], [2.009, 2.084, -8.523], [-0.204, -0.229, -7.493], [8.103, 4.387, -7.492], [4.182, -0.057, -7.277], [4.182, 4.221, -7.277], [7.067, 6.236, -9.059], [6.218, 8.313, -5.87], [6.217, 4.15, -5.87], [1.994, 0.0, -6.011], [1.994, 4.156, -6.011], [6.231, 6.231, -4.323], [6.231, 2.077, -4.323], [2.077, 6.231, -4.323], [2.077, 2.077, -4.323], [0.0, 6.231, -2.726], [8.308, 2.077, -2.726], [4.154, 6.231, -2.726], [4.154, 2.077, -2.726], [0.0, 0.0, -1.363], [8.308, 4.154, -1.363], [4.154, 0.0, -1.363], [4.154, 4.154, -1.363], [6.231, 8.308, 0.0], [6.231, 4.154, 0.0], [2.077, 0.0, 0.0], [2.077, 4.154, 0.0], [6.231, 6.231, 1.597], [6.231, 2.077, 1.597], [2.077, 6.231, 1.597], [2.077, 2.077, 1.597], [0.0, 6.231, 3.195], [8.308, 2.077, 3.195], [4.154, 6.231, 3.195], [4.154, 2.077, 3.195], [0.0, 0.0, 4.557], [8.308, 4.154, 4.557], [4.154, 0.0, 4.557], [4.154, 4.154, 4.557], [6.233, 8.304, 5.934], [6.232, 4.149, 5.934], [2.078, -0.005, 5.934], [2.078, 4.149, 5.934], [6.226, 6.226, 7.54], [2.072, 2.071, 7.54], [6.226, 2.071, 7.54], [2.072, 6.226, 7.54], [4.153, 6.218, 9.184], [4.152, 2.063, 9.184], [-0.001, 2.063, 9.184], [-0.001, 6.218, 9.184], [3.866, 4.139, 10.597], [8.018, 8.293, 10.598], [8.014, 4.139, 10.596], [3.863, 8.293, 10.598], [5.657, 6.212, 12.703], [1.503, 2.058, 12.702], [5.657, 2.059, 12.703], [1.503, 6.213, 12.701], [7.732, 8.29, 12.919], [3.576, 4.135, 12.918], [7.731, 4.135, 12.917], [3.577, 8.29, 12.919], [5.658, 8.289, 14.779], [1.504, 4.135, 14.778], [1.502, 8.289, 14.781], [5.657, 4.135, 14.78], [7.732, 6.21, 14.791], [3.577, 2.059, 14.793], [3.577, 6.211, 14.792], [7.732, 2.06, 14.791], [3.58, 4.134, 16.848], [3.578, 8.288, 16.834], [7.738, 4.134, 16.84], [7.734, 8.288, 16.838], [1.501, 2.059, 16.843], [1.501, 6.209, 16.844], [5.656, 2.059, 16.844], [5.656, 6.209, 16.844], [1.493, 4.133, 18.871], [1.494, 8.288, 18.851], [5.662, 4.134, 18.865], [5.653, 8.288, 18.852], [3.577, 2.052, 18.857], [3.577, 6.215, 18.857], [7.731, 2.062, 18.859], [7.731, 6.205, 18.859], [3.566, 4.133, 20.865], [3.556, 8.287, 20.88], [7.736, 4.133, 20.912], [7.725, 8.287, 20.869], [1.5, 2.046, 20.866], [1.5, 6.22, 20.865], [5.653, 2.054, 20.857], [5.653, 6.213, 20.857]]}}, {"contact_face": "(110)", "contact_strains_percent": [1.4, -4.4], "area_angstrom2": 69.0, "formula": "As27Ga16In14Pt39Y15", "electron_barrier_eV": 0.17, "hole_barrier_eV": 0.35, "interface_energy_J_per_m2": null, "k_mesh": [4, 2, 1], "largest_force_eV_per_angstrom": 0.051, "relaxation_settled": true, "thickest_mixed_layer_angstrom": 1.9, "contact_atoms": 54, "contact_atoms_over_3.6_angstrom_from_the_semiconductors": 31, "structure_from_the_learned_potential": {"lattice_angstrom": [[4.154, 4.154, 0.0], [-8.308, 8.308, 0.0], [-3.624, 3.965, 34.89]], "species": ["Y", "Y", "Pt", "Pt", "Y", "Pt", "Pt", "Pt", "Pt", "Pt", "Pt", "Pt", "Y", "Pt", "Pt", "Y", "Y", "In", "Pt", "As", "As", "In", "As", "Ga", "Ga", "Ga", "Ga", "Ga", "As", "As", "As", "As", "In", "In", "In", "In", "As", "As", "As", "As", "Ga", "Ga", "Ga", "Ga", "As", "As", "As", "As", "In", "In", "In", "In", "As", "As", "As", "As", "Ga", "Ga", "Ga", "Ga", "As", "As", "As", "As", "In", "In", "In", "In", "As", "As", "As", "As", "Pt", "Ga", "Ga", "Ga", "Y", "Y", "Y", "Pt", "Pt", "Pt", "Pt", "Pt", "Pt", "Pt", "Pt", "Pt", "Pt", "Y", "Pt", "Y", "Y", "Pt", "Pt", "Pt", "Pt", "Pt", "Pt", "Y", "Y", "Y", "Pt", "Pt", "Pt", "Pt", "Pt", "Pt", "Pt", "Pt", "Pt"], "cartesian_positions_angstrom": [[1.931, 5.473, -14.292], [-3.586, 10.989, -14.2], [-5.638, 8.883, -14.162], [-0.123, 3.37, -14.278], [-0.859, 8.269, -14.275], [-2.959, 6.239, -14.251], [0.204, 1.031, -12.746], [-5.293, 6.516, -12.641], [-3.279, 8.606, -12.557], [2.209, 2.981, -12.806], [-2.477, 3.845, -12.906], [-0.522, 5.753, -12.917], [-5.767, 8.891, -11.116], [-3.917, 11.093, -11.098], [1.626, 5.96, -11.151], [-0.02, 3.597, -11.182], [-2.865, 6.124, -11.215], [-1.97, 9.705, -10.061], [-0.573, 7.922, -11.31], [-0.541, 0.798, -10.354], [-4.778, 10.374, -8.682], [0.043, 6.45, -9.038], [-4.033, 6.332, -8.582], [0.047, 8.433, -7.232], [-4.209, 8.344, -7.258], [-0.089, -0.049, -7.249], [-0.008, 4.131, -7.533], [0.776, 1.939, -8.484], [-2.077, 8.33, -5.934], [-6.277, 8.277, -5.893], [1.983, 4.181, -5.955], [-1.993, 4.142, -5.971], [-2.077, 6.231, -4.323], [-6.231, 6.231, -4.323], [2.077, 2.077, -4.323], [2.077, 6.231, -4.323], [0.0, 6.231, -2.726], [-4.154, 6.231, -2.726], [-4.154, 10.385, -2.726], [0.0, 2.077, -2.726], [0.0, 8.308, -1.363], [-4.154, 8.308, -1.363], [0.0, 0.0, -1.363], [0.0, 4.154, -1.363], [-2.077, 8.308, 0.0], [-6.231, 8.308, 0.0], [2.077, 4.154, 0.0], [-2.077, 4.154, 0.0], [-2.077, 6.231, 1.597], [-6.231, 6.231, 1.597], [2.077, 2.077, 1.597], [2.077, 6.231, 1.597], [0.0, 6.231, 3.195], [-4.154, 6.231, 3.195], [-4.154, 10.385, 3.195], [0.0, 2.077, 3.195], [0.0, 8.308, 4.557], [-4.154, 8.308, 4.557], [0.0, 0.0, 4.557], [0.0, 4.154, 4.557], [-2.079, 8.306, 5.915], [-6.26, 8.302, 5.949], [2.092, 4.171, 5.931], [-2.063, 4.148, 5.916], [-2.051, 6.226, 7.51], [2.074, 6.247, 7.551], [2.03, 2.1, 7.538], [-2.178, 10.358, 7.554], [-4.166, 6.216, 9.04], [-0.01, 2.411, 9.19], [-4.262, 9.897, 9.214], [0.042, 6.156, 9.234], [4.086, 4.096, 9.544], [-0.181, 8.352, 10.394], [2.763, 4.978, 11.328], [-3.384, 11.142, 11.406], [-0.948, 4.464, 11.394], [1.768, 1.795, 11.512], [-3.739, 7.51, 11.52], [1.051, 6.673, 11.723], [-1.664, 9.464, 11.964], [-3.307, 4.992, 13.04], [-1.394, 6.942, 13.084], [1.324, 4.165, 13.168], [-0.608, 2.249, 13.211], [-6.088, 7.802, 13.225], [-4.195, 9.735, 13.276], [-1.041, 4.652, 14.646], [1.747, 1.838, 14.632], [3.836, 3.917, 14.618], [-3.716, 7.3, 14.669], [1.047, 6.706, 14.675], [-1.653, 9.397, 14.754], [-1.331, 7.007, 16.218], [-4.118, 9.798, 16.162], [1.414, 4.272, 16.123], [-3.408, 4.927, 16.219], [-6.198, 7.712, 16.147], [-0.677, 2.181, 16.139], [-3.769, 7.362, 17.659], [1.752, 1.841, 17.629], [-0.987, 4.582, 17.672], [-1.689, 9.44, 17.673], [3.83, 3.92, 17.624], [1.087, 6.665, 17.677], [-3.401, 4.908, 19.187], [-6.213, 7.724, 19.103], [-0.666, 2.174, 19.147], [-1.318, 6.995, 19.162], [-4.131, 9.808, 19.107], [1.426, 4.264, 19.142]]}, "structure_relaxed_in_r2scan": {"lattice_angstrom": [[4.154, 4.154, 0.0], [-8.308, 8.308, 0.0], [-3.625, 3.966, 34.868]], "species": ["Y", "Y", "Pt", "Pt", "Y", "Pt", "Pt", "Pt", "Pt", "Pt", "Pt", "Pt", "Y", "Pt", "Pt", "Y", "Y", "In", "Pt", "As", "As", "In", "As", "Ga", "Ga", "Ga", "Ga", "Ga", "As", "As", "As", "As", "In", "In", "In", "In", "As", "As", "As", "As", "Ga", "Ga", "Ga", "Ga", "As", "As", "As", "As", "In", "In", "In", "In", "As", "As", "As", "As", "Ga", "Ga", "Ga", "Ga", "As", "As", "As", "As", "In", "In", "In", "In", "As", "As", "As", "As", "Pt", "Ga", "Ga", "Ga", "Y", "Y", "Y", "Pt", "Pt", "Pt", "Pt", "Pt", "Pt", "Pt", "Pt", "Pt", "Pt", "Y", "Pt", "Y", "Y", "Pt", "Pt", "Pt", "Pt", "Pt", "Pt", "Y", "Y", "Y", "Pt", "Pt", "Pt", "Pt", "Pt", "Pt", "Pt", "Pt", "Pt"], "cartesian_positions_angstrom": [[1.924, 5.48, -14.292], [-3.588, 10.986, -14.2], [-5.652, 8.9, -14.171], [-0.13, 3.373, -14.275], [-0.857, 8.271, -14.268], [-2.954, 6.23, -14.246], [0.182, 1.024, -12.76], [-5.297, 6.524, -12.633], [-3.262, 8.597, -12.556], [2.216, 2.996, -12.788], [-2.482, 3.849, -12.875], [-0.524, 5.754, -12.888], [-5.753, 8.924, -11.162], [-3.876, 11.112, -11.148], [1.657, 5.945, -11.161], [0.003, 3.588, -11.202], [-2.874, 6.124, -11.206], [-1.953, 9.709, -10.086], [-0.556, 7.897, -11.304], [-0.491, 0.819, -10.353], [-4.787, 10.35, -8.697], [0.059, 6.467, -9.06], [-4.024, 6.324, -8.568], [0.028, 8.424, -7.231], [-4.227, 8.347, -7.261], [-0.098, -0.018, -7.263], [-0.02, 4.149, -7.546], [0.797, 1.957, -8.49], [-2.096, 8.323, -5.934], [-6.28, 8.27, -5.882], [1.972, 4.186, -5.945], [-2.004, 4.146, -5.964], [-2.077, 6.231, -4.323], [-6.231, 6.231, -4.323], [2.077, 2.077, -4.323], [2.077, 6.231, -4.323], [0.0, 6.231, -2.726], [-4.154, 6.231, -2.726], [-4.154, 10.385, -2.726], [0.0, 2.077, -2.726], [0.0, 8.308, -1.363], [-4.154, 8.308, -1.363], [0.0, 0.0, -1.363], [0.0, 4.154, -1.363], [-2.077, 8.308, 0.0], [-6.231, 8.308, 0.0], [2.077, 4.154, 0.0], [-2.077, 4.154, 0.0], [-2.077, 6.231, 1.597], [-6.231, 6.231, 1.597], [2.077, 2.077, 1.597], [2.077, 6.231, 1.597], [0.0, 6.231, 3.195], [-4.154, 6.231, 3.195], [-4.154, 10.385, 3.195], [0.0, 2.077, 3.195], [0.0, 8.308, 4.557], [-4.154, 8.308, 4.557], [0.0, 0.0, 4.557], [0.0, 4.154, 4.557], [-2.081, 8.294, 5.907], [-6.258, 8.294, 5.943], [2.09, 4.181, 5.926], [-2.07, 4.155, 5.907], [-2.066, 6.223, 7.522], [2.043, 6.265, 7.546], [2.023, 2.1, 7.519], [-2.166, 10.338, 7.536], [-4.19, 6.206, 9.044], [-0.031, 2.388, 9.165], [-4.247, 9.917, 9.178], [0.008, 6.142, 9.211], [4.056, 4.086, 9.566], [-0.129, 8.327, 10.412], [2.789, 4.998, 11.384], [-3.399, 11.119, 11.432], [-0.931, 4.501, 11.443], [1.765, 1.823, 11.528], [-3.748, 7.497, 11.534], [1.086, 6.691, 11.808], [-1.671, 9.455, 11.959], [-3.324, 5.011, 13.035], [-1.383, 6.957, 13.057], [1.346, 4.177, 13.175], [-0.574, 2.253, 13.223], [-6.095, 7.801, 13.203], [-4.199, 9.73, 13.261], [-1.026, 4.652, 14.646], [1.761, 1.838, 14.648], [3.849, 3.911, 14.66], [-3.728, 7.314, 14.665], [1.055, 6.72, 14.691], [-1.653, 9.404, 14.75], [-1.341, 7.01, 16.192], [-4.107, 9.795, 16.16], [1.427, 4.279, 16.119], [-3.398, 4.943, 16.194], [-6.194, 7.707, 16.143], [-0.669, 2.184, 16.136], [-3.77, 7.362, 17.656], [1.763, 1.845, 17.625], [-0.981, 4.593, 17.656], [-1.674, 9.432, 17.667], [3.836, 3.928, 17.626], [1.09, 6.672, 17.679], [-3.396, 4.912, 19.191], [-6.214, 7.731, 19.108], [-0.657, 2.187, 19.141], [-1.319, 7.0, 19.149], [-4.128, 9.805, 19.114], [1.422, 4.257, 19.148]]}}], "notes_on_the_results": {"why_null": "Values of interface_energy_J_per_m2 and interface_energy_with_no_reservoir_J_per_m2 that aren't known to be sound are left out.", "notes": ["in cell 1 the two interfaces together are rich in the semiconductor's anions, as the search could choose among a face's endings and add atoms; a real contact with fewer to draw on could have another barrier", "at electron barriers under 0.17 eV the Fermi level is inside r²SCAN's own conduction band, whose electrons may hold the barrier up", "in 1 of its 3 cells the two crystals have mixed, so the interface isn't abrupt: the barrier there is that of the mixed layer found, and not of the contact's own crystal and face, and the interface energy includes the heat of that reaction, as far as this thin cell and short search let it go", "the search could add or remove atoms at the chemical potentials given, as if from a reservoir", "along (001) this ordered alloy is a stack of pure planes, and the search tried only three of each face's four endings, so which parent compound's layer meets the contact, and a surplus of up to a plane, may come from that limit or from only a slight preference", "the calculated gap is 0.2 to 0.4 eV narrower than the measured one"]}, "run_times": ["structure search with the learned potential PET-MAD, 3 runs (111 to 156 atoms): 635 to 997 s each on 16 vCPUs (AMD EPYC).", "r²SCAN relaxation of a contact's cell in our DFT code (156 atoms): 126 s on 32 vCPUs (AMD EPYC).", "r²SCAN single point of a contact's cell in our DFT code (156 atoms): 263 s on 60 vCPUs (AMD EPYC).", "r²SCAN single point of the bulk semiconductor in our DFT code (4 atoms): 14 s on 16 vCPUs (Intel Xeon).", "r²SCAN single points of the bulk references in our DFT code, 4 runs (1 to 4 atoms): 3 to 9 s each on 8 vCPUs (AMD EPYC).", "r²SCAN single points of the bulk references in our DFT code, 3 runs (1 to 4 atoms): 4 to 7 s each on 16 vCPUs (AMD EPYC).", "r²SCAN relaxation of a contact's cell in our DFT code, 2 runs (111 to 114 atoms): 95 to 144 s each on 16 vCPUs (AMD EPYC).", "r²SCAN single point of a contact's cell in our DFT code (114 atoms): 85 s on 32 vCPUs (AMD EPYC).", "r²SCAN single point of a contact's cell in our DFT code (111 atoms): 90 s on 16 vCPUs (AMD EPYC)."]}